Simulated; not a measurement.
{"formula": "BaPd6In6", "space_group": "Immm", "property": "relaxed structure and formation energy", "method": {"name": "r²SCAN", "program": "dft", "known_error": "On alloys and other crystals with few anions or none in our tests, it missed measured formation enthalpies by 0.05 eV per atom and volumes by 1.5% on average. Its competing phases and elements may have used any of our builds. Put on one zero, their energies agreed within 0.13 meV per atom in nine of ten, but about one magnetic run in fifty ended in another state."}, "notes": ["A learned potential took the relaxation's first steps, and DFT finished it. No distortion of lower symmetry was looked for, except any that an order of spins or orbitals brings, so the crystal may be unstable against one.", "The hull is built from a list of measured and predicted phases of these elements, in the same method. Most of those were relaxed by a learned potential and then loosely by DFT, which in a few left the potential's cell as it was.", "In our tests the cohesive energies of 22 transition metals missed by 0.4 eV per atom on average, and a compound carries its elements' errors in proportion.", "The states at the Fermi level are averaged over about 0.1 eV.", "A label such as Pd1 counts that element's sites, in the structure's order.", "The formation energy is relative to bcc Ba, fcc Pd (ferromagnetic in r²SCAN, unlike the real metal; the moments lower that metal by about 10 meV per Pd atom) and tetragonal In.", "Our list of phases has no other structure of this formula, so none was compared."], "structure": {"cell": {"a": 5.656, "b": 9.27, "c": 9.842}, "sites": [["Ba", "2a", 0, 0, 0], ["Pd", "4h", 0, 0.2592, 0.5], ["Pd", "8k", 0.25, 0.25, 0.25], ["In", "4g", 0, 0.3438, 0], ["In", "4i", 0, 0, 0.3463], ["In", "4j", 0.5, 0, 0.1869]], "relaxed_in": "r²SCAN", "before_relaxation": {"source": "a calculated one from the Alexandria database", "space_group": "Immm", "cell": {"a": 5.691, "b": 9.358, "c": 9.958}, "sites": [["Ba", "2a", 0, 0, 0], ["Pd", "4h", 0, 0.2597, 0.5], ["Pd", "8k", 0.25, 0.25, 0.25], ["In", "4g", 0, 0.3428, 0], ["In", "4i", 0, 0, 0.3458], ["In", "4j", 0.5, 0, 0.1856]]}}, "values": {"formation_energy_eV_per_atom": -0.554, "energy_above_hull_meV_per_atom": 74, "cohesive_energy_eV_per_atom": 3.71, "band_gap_eV": 0.0, "states_at_fermi_level_per_eV_per_atom": 0.47, "unenhanced_sommerfeld_coefficient_mJ_per_K2_per_mol_of_atoms": 1.12, "density_g_per_cm3": 9.43, "volume_Å3_per_atom": 19.85, "magnetic_order": "none", "dimensions_of_bonding": 3, "is_polar": false, "nearest_neighbours_Å": {"Pd–In": 2.78, "Pd–Pd": 2.83, "In–In": 2.9, "Ba–In": 3.19}, "neighbours": {"Ba": "8 In (2 at 3.19, 4 at 3.37 and 2 at 3.41 Å) and 12 Pd (4 at 3.60 and 8 at 3.66 Å)", "Pd1": "4 Pd at 2.84 Å, 6 In (2 at 2.84, 2 at 2.89 and 2 at 2.98 Å) and 2 Ba at 3.60 Å [distorted icosahedron]", "Pd2": "6 In (2 at 2.78, 2 at 2.88 and 2 at 2.97 Å), 4 Pd (2 at 2.83 and 2 at 2.84 Å) and 2 Ba at 3.66 Å [icosahedron]", "In1": "7 In (1 at 2.90, 2 at 3.40 and 4 at 3.52 Å), 6 Pd (4 at 2.97 and 2 at 2.98 Å) and 1 Ba at 3.19 Å", "In2": "6 Pd (2 at 2.84 and 4 at 2.88 Å), 7 In (1 at 3.02, 2 at 3.23 and 4 at 3.52 Å) and 1 Ba at 3.41 Å", "In3": "6 Pd (4 at 2.78 and 2 at 2.89 Å), 4 In (2 at 3.23 and 2 at 3.40 Å) and 2 Ba at 3.37 Å"}, "lowest_mixture_of_other_formulas": [{"formula": "BaPd3In2", "space_group": "P6mm", "share_of_atoms": 0.462, "formation_energy_eV_per_atom": -0.707, "structure_is_from": "our own calculations"}, {"formula": "Pd2In3", "space_group": "P-3m1", "share_of_atoms": 0.458, "formation_energy_eV_per_atom": -0.556, "structure_is_from": "the Materials Project"}, {"formula": "Pd13In9", "space_group": "P-3m1", "share_of_atoms": 0.081, "formation_energy_eV_per_atom": -0.588, "structure_is_by_analogy": true}], "energy_above_that_mixture_meV_per_atom": 74}, "notes_on_the_results": {"notes": ["No lower state came from starting with parallel or opposed spins."]}, "run_times": {"relaxation_and_ground_state": ["The learned potential PET-MAD, first guess at the structure, which DFT may not use (13 atoms): 10 s on 4 vCPUs (Intel Xeon).", "r²SCAN single point, 6 runs (13 atoms): from 16 s (45 k-points, spin-polarised) to 59 s (144 k-points, spin-polarised, light settings) on 4 vCPUs (Intel Xeon), summing to 3.8 min.", "r²SCAN single point, 5 runs: from 16 s (13 atoms, 360 k-points) to 43 s (26 atoms, 72 k-points, spin-polarised, light settings) on 16 vCPUs (Intel Xeon), summing to 2.4 min.", "r²SCAN relaxation, 2 runs (13 atoms): 11 s (160 k-points, 5 steps) and 25 s (360 k-points, 4 steps) on 16 vCPUs.", "r²SCAN single point with band energies (13 atoms, 180 k-points, bands at 145 k-points): 14 s on 16 vCPUs (AMD EPYC).", "Together these used 68 vCPU-minutes."]}}